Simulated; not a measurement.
{"formula": "Ti2Pd3Al", "space_group": "P2/m", "property": "plasma frequency and Fermi velocity", "method": {"name": "r²SCAN", "program": "The DFT code and BoltzTraP2 26.3.1", "known_error": "In our tests on 28 metals, its plasma frequencies missed the measured ones by 13% in the median and were mostly too high, most of all in the magnets Fe and FeSn, at 1.7 and 2.6 times the measured."}, "notes": ["BoltzTraP2 interpolated the bands from 604 irreducible k-points. The sums over the Fermi surface are at 300 K, without spin–orbit coupling. The plasma frequency is Drude's, unscreened. All electrons are taken to have one mean free path λ, which isn't calculated. Correlations that make electrons heavier are left out.", "These are the figures of the magnetic order that is given, and can change much with that order.", "The remaining notes are on the crystal's structure and ground state.", "r²SCAN can give a metal moments that are too large, or that the real one lacks, and can choose the wrong order."], "structure": {"cell": {"a": 4.602, "b": 2.879, "c": 7.184, "beta": 107.9}, "sites": [["Ti", "2m", 0.1193, 0, 0.3521], ["Pd", "1b", 0, 0.5, 0], ["Pd", "2n", 0.4122, 0.5, 0.692], ["Al", "1d", 0.5, 0, 0]], "relaxed_in": "r²SCAN", "starting_structure": "a calculated one from the Alexandria database"}, "values": {"plasma_frequency_eV": 3.75, "rms_fermi_velocity_1e5_m_per_s": 4.1, "resistivity_times_mean_free_path_1e-16_ohm_m2": 15.7, "lowest_plasma_frequency_eV": 2.23, "highest_plasma_frequency_eV": 4.77, "resistivity_times_mean_free_path_along_best_axis_1e-16_ohm_m2": 11.3, "resistivity_times_mean_free_path_along_worst_axis_1e-16_ohm_m2": 36.2, "spin_polarisation_of_current_percent": -17}, "ground_state": {"method": "r²SCAN", "program": "dft", "energy_above_hull_meV_per_atom": 22, "magnetic_order": "ferromagnetic", "kind_of_order_is_decided_in_this_method": false}, "notes_on_the_results": {"notes": ["The plasma frequency is 4.77 eV at 6° from [10−1], 3.80 along b and 2.23 at 21° from the normal to the bc plane, with a root mean square of 3.75.", "The resistivity times λ is 11.3 × 10⁻¹⁶ Ω m² at 20° from c, 13.4 along b and 36.2 at 20° from the normal to the bc plane, with a harmonic mean of 15.7.", "The mean plasma frequency is 2.41 eV for the majority spin and 2.87 eV for the minority spin, which add in squares. In these sums the two spins have 0.27 and 0.21 states per eV and atom, with root-mean-square velocities of 3.50 and 4.77 × 10⁵ m/s. With one relaxation time, the current's spin polarisation is 17%, in favour of the minority spin.", "The remaining notes are on the crystal's structure and ground state.", "The crystal's relaxation began in space group Cmmm with 6 atoms in the primitive cell, and didn't keep that symmetry."]}, "run_times": {"this_property": ["r²SCAN single point with band energies, 3 runs (6 atoms, 960 k-points, spin-polarised): from 1.8 min (bands at 320 k-points) to 2.8 min (bands at 216 k-points) on 4 vCPUs (Intel Xeon), summing to 7.2 min.", "BoltzTraP2, band interpolation and Boltzmann transport, 2 runs (6 atoms, 12 bands): 9 s (216 irreducible k-points) and 9 s (604 irreducible k-points) on 4 vCPUs (AMD EPYC).", "Together these used 30 vCPU-minutes."]}}